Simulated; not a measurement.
{"formula": "Cu2AgGa2", "space_group": "Cmmm", "property": "electric field gradients and quadrupole couplings", "method": {"name": "r²SCAN", "program": "dft", "known_error": "In our tests on 74 crystals, 83 quadrupole couplings of various elements lay typically 10% from the measured ones, and within 25% four times in five, though small ones can be far off."}, "notes": ["The gradients are for atoms at rest. Vzz is the tensor's principal value of largest size. A coupling is the size of eQVzz/h, for the isotope's tabulated quadrupole moment Q (Stone, IAEA, INDC(NDS)-0833, 2021)."], "caution": "Some of these results are doubtful; see the notes after them.", "structure": {"cell": {"a": 2.765, "b": 13.397, "c": 4.102}, "sites": [["Cu", "4i", 0, 0.3279, 0], ["Ag", "2a", 0, 0, 0], ["Ga", "4j", 0, 0.147, 0.5]], "relaxed_in": "r²SCAN", "starting_structure": "a calculated one from the Alexandria database"}, "values": {"sites": {"Cu": {"Vzz_1e21_V_per_m2": 1.82, "asymmetry": 0.37, "Vzz_axis": "along c", "isotope": "63Cu", "quadrupole_coupling_size_MHz": 9.67, "highest_NQR_line_MHz": 4.95}, "Ag": {"Vzz_1e21_V_per_m2": 7.68, "asymmetry": 0.98}, "Ga": {"Vzz_1e21_V_per_m2": 9.85, "asymmetry": 0.65, "isotope": "69Ga", "quadrupole_coupling_size_MHz": 40.7, "highest_NQR_line_MHz": 21.8}}}, "ground_state": {"method": "r²SCAN", "program": "dft", "energy_above_hull_meV_per_atom": 96, "magnetic_order": "none"}, "notes_on_the_results": {"notes": ["By Löwdin's projections, Cu's d orbitals hold 9.74 electrons, and dxy + dx²−y² − (dxz + dyz)/2 − dz² is +0.05, with z along the axis of Vzz. These counts move charge from anions to cations, so they compare only between sites with like neighbours, and to about 0.03 electron. A positive imbalance makes Vzz more positive, but uneven p orbitals, which aren't counted, often outweigh it.", "At Ag and Ga, a coarser mesh of k-points may change the gradient by up to a quarter, or by 0.04 × 10²¹ V/m² where it is small.", "Where the asymmetry is near 1, Vzz's sign and axis say little."]}, "run_times": {"this_property": ["r²SCAN single point with electric field gradients (5 atoms, 5,040 k-points): 14 s on 16 vCPUs (AMD EPYC).", "r²SCAN single point with electric field gradients (5 atoms, 2,496 k-points): 29 s on 4 vCPUs (AMD EPYC).", "r²SCAN single point (5 atoms, 1,120 k-points): 24 s on 4 vCPUs (AMD EPYC).", "Together these used 7.3 vCPU-minutes."]}}